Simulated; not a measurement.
{"formula": "Zn(N3)2", "space_group": "C2", "property": "lattice thermal conductivity", "of": {"temperature_K": 300}, "method": {"name": "the phonons' Boltzmann equation with three-phonon, four-phonon and isotope scattering, and wave-like tunnelling between branches, on forces from r²SCAN", "program": "The DFT code, phono3py 4.13 and FourPhonon 1.3, with our own scripts for the force constants", "known_error": "In our tests near 300 K, some in PBEsol, crystals that were too anharmonic for this method or had imaginary modes came out at 0.3 to 4 times the measured value."}, "notes": ["An element's sites are numbered in the order in which the structure lists them.", "Wavevectors q are in the reciprocal axes of the conventional cell.", "The remaining notes are on the crystal's structure and ground state.", "r²SCAN makes azides too stable beside N₂. So an azide can seem stable though the real one would release energy by giving off N₂.", "The gap in r²SCAN is typically 20 to 30% too narrow, by our tests."], "caution": "Some of these results are doubtful; see the notes after them.", "structure": {"cell": {"a": 10.97, "b": 5.635, "c": 7.185, "beta": 117.37}, "sites": [["Zn", "4c", 0.1412, 0, 0.931], ["N", "2a", 0, 0.4399, 0], ["N", "2a", 0, 0.641, 0], ["N", "2a", 0, 0.8579, 0], ["N", "2b", 0, 0.1806, 0.5], ["N", "4c", 0.0848, 0.1899, 0.6738], ["N", "4c", 0.1555, 0.6727, 0.4965], ["N", "4c", 0.1875, 0.6871, 0.6706], ["N", "4c", 0.2191, 0.7072, 0.856]], "relaxed_in": "r²SCAN", "starting_structure": "a calculated one from the Materials Cloud three-dimensional crystals database, as copied in the data set Massive Atomic Diversity"}, "values": {"conductivity_W_per_m_K": null}, "ground_state": {"method": "r²SCAN", "program": "dft", "energy_above_hull_meV_per_atom": 415, "magnetic_order": "none"}, "notes_on_the_results": {"notes": ["The conductivity isn't settled, since the calculation gives its phonons a mean width of 39.0% of their frequencies, counting none as over 100%, which is too wide for the method, whose limit is 8%. That width may be the method's error, since the crystal has stiff bonds, with phonons up to 2279 cm⁻¹, and where such bonds swing, as in a molecular ion, this method can overstate four-phonon scattering. Without four-phonon scattering, whose calculated rates are unsure once they are so high, the mean width would be 5.1%. The fitted force constants give no imaginary phonon.", "The solution itself came to 0.88 W/(m K), as a mean over directions. That and the figures below may be far off, and count as no values. In our tests, crystals that were too anharmonic mostly came out at 0.4 to 0.9 times their measured conductivities, but CuI at 4 times. The force constants were fitted to the forces in 142 randomly displaced supercells, with Born charges found by perturbation theory with r²SCAN.", "By direction, the solution came to 0.47 W/(m K) along a, 0.72 along b and 1.27 along c, and its principal values are 0.47, 0.72 and 1.47. The lowest lies 1° from a.", "The heat capacity is 1.95 MJ/(m³ K). In displacements as large as classical thermal motion's, the cubic forces are 18% of the harmonic ones. The strongest bonds set that figure, which says little of a loosely held atom. Over all the modes, most of which carry little heat, the phonons' widths are on average 39.0% of their frequencies, and would be 5.1% without four-phonon scattering. Four-phonon collisions make 67% of the scattering of those that carry the heat.", "Half of the heat is carried by phonons below 29 cm⁻¹, and nine tenths below 145, in a spectrum that reaches 2279 and whose widest gap runs from 1454 to 2172. Half is carried by free paths of over 3.7 nm, in modes that hold 0.41% of the heat capacity. Half is carried by phonons that are faster than 2.0 km/s, and half by those that live longer than 1.6 ps. These medians follow whichever modes still carry the heat, so more scattering can raise them. Those figures are of the mean over directions. In the worst one, half of the heat is carried by modes that hold 0.27% of the heat capacity, and the carriers' velocities have a median component that way of 1.7 km/s, and their lifetimes a median of 1.5 ps. In the best, those are 0.19%, 1.9 km/s and 1.7 ps.", "By frequency, in steps of 50 cm⁻¹ from zero, the shares of the heat are 80, 7, 3, 1, 2 and 5%, with 2% above 300. By branch, counted from the lowest at each wavevector, the first 6 carry 33, 27, 23, 1, 1 and 0%, and the other 36 together 14%.", "These are the 8 modes with the largest shares of the heat on this mesh of 630 wavevectors, each with its number of equivalent wavevectors, its frequency, speed and lifetime, and their joint share: branch 2 at q = (1/5, 0, 0), ×2, 17 cm⁻¹, 3.2 km/s, 6.1 ps, 4.7%; branch 1 at q = (1/5, 0, 0), ×2, 15 cm⁻¹, 2.1 km/s, 11 ps, 3.8%; branch 1 at q = (0, 1/9, 0), ×2, 12 cm⁻¹, 1.8 km/s, 15 ps, 3.6%; branch 3 at q = (0, 1/9, 0), ×2, 24 cm⁻¹, 3.6 km/s, 3.7 ps, 3.5%; branch 2 at q = (1/5, 1/9, −1/7), ×4, 20 cm⁻¹, 2.0 km/s, 5.9 ps, 3.0%; branch 3 at q = (1/5, 1/9, −1/7), ×4, 37 cm⁻¹, 3.7 km/s, 1.7 ps, 2.9%; branch 3 at q = (1/5, 0, 0), ×2, 23 cm⁻¹, 3.5 km/s, 3.2 ps, 2.8%; branch 3 at q = (1/5, 0, −1/7), ×2, 26 cm⁻¹, 3.7 km/s, 2.5 ps, 2.6%. The modes nearest Γ also stand for the longer waves that the mesh misses, so their shares, and those of the lowest frequencies, depend on the mesh. The four-phonon rates are sampled at random, so the lifetime and share of a mode that is scattered mostly that way can be far off.", "It would be 58% higher without four-phonon scattering, the same with one isotope of each element, and the same by relaxation times. Tunnelling between modes gives 82% of it, or 0.72 W/(m K), which is left out of the shares of the heat above. Our own correction for the longest sound waves, which phono3py's mesh samples poorly, gives 3% of the conductivity. In grains of 100 nm, whose walls scatter every phonon, it is 0.87 W/(m K), or 99% as much. That includes 0.72 W/(m K) of tunnelling, which was calculated again with the walls' scattering added to the modes' widths. Of the heat in those grains, tunnelling aside, half is carried below 29 cm⁻¹ and nine tenths below 165, and the lowest three branches carry 82%. With tunnelling, the conductivity within such a grain is 0.46 W/(m K) along a, 0.70 along b and 1.26 along c. Tunnelling isn't calculated again for the mean values without four-phonon scattering and with one isotope of each element, but is held at 0.72 W/(m K).", "By the fitted force constants, the lowest optical mode at Γ is 57 cm⁻¹, with 91% of its kinetic energy on N (26% on N1 and 18% on N5); and the lowest mode of the waves that double the cell, at q = (0, 0, 1/2), is 18 cm⁻¹, moving the atoms mostly along a, with 55% of its kinetic energy on Zn and 45% on N (12% on N8). Under 40 cm⁻¹ the fit can be off by tens of cm⁻¹, and can hide a weak instability. A mode can be low because its atoms are heavy, so these shares needn't show which atom is held most loosely.", "At 300 K its phonons are strongly damped. Heat then also shifts their frequencies, which is left out, and can change the value by a third or more. The widths and the four-phonon share may be too high, and the conductivity too low, since the crystal has stiff bonds, with phonons up to 2279 cm⁻¹, and where such bonds swing, as in a molecular ion, this method can overstate four-phonon scattering.", "In its harmonic spectrum, by frozen waves, a mode at Γ or on the zone's boundary is too soft, beside the calculation's noise, to be sure of its frequency or that it's real."]}, "run_times": {"this_property": ["Drawing of randomly displaced supercells: 2 s on 4 vCPUs (Intel Xeon).", "r²SCAN single point, 146 runs: from 6 s (56 atoms, 4 k-points) to 69 s (70 atoms, 4 k-points) on 4 vCPUs, summing to 43 min.", "r²SCAN DFPT permittivity and Born charges with their ground state (14 atoms, 48 k-points, further k-points of its own for the field's response): 14 s on 4 vCPUs (AMD EPYC 9R45).", "phono3py and FourPhonon, phonon Boltzmann transport with three-phonon scattering and randomly sampled four-phonon processes, after a fit of force constants to given forces (14 atoms, 630 three-phonon q-points): 15 min on 16 vCPUs (AMD EPYC).", "Together these used 6.9 vCPU-hours."]}}